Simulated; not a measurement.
{"formula": "Pr3OsO7", "space_group": "Cmcm", "property": "infrared spectrum", "method": {"name": "r²SCAN, from the harmonic vibrations at Γ and the Born charges, with those charges from Berry phases, and with the electronic permittivity in PBEsol+U (U = 2.5 eV on Os)", "program": "our DFT code", "known_error": "In our tests of r²SCAN on 200 measured infrared and Raman lines of 41 crystals, half of the frequencies were within 1.6% and nine in ten within 7%, soft ones worst, but no intensity was compared with a measurement; none of those tests used our PAW files with 4f in the core or was on a magnet."}, "notes": ["By symmetry, the optical modes are 8Ag + 8B1g + 5B2g + 6B3g, seen in Raman spectra alone; 9B1u + 11B2u + 9B3u, seen in infrared spectra alone; and 7Au, seen in neither.", "Only a few kinds of bond are examined in naming a mode's motion, so it may also stretch others.", "The magnetic order has less symmetry than the atoms, and the modes are averaged over its domains, so any splitting that it causes is left out.", "The lines are at their harmonic, transverse frequencies, and a negative one is imaginary. Stability away from Γ wasn't calculated. Intensities are areas, averaged over directions and for a mole of the formula as it's written. A relative one has the largest as 100, and is null where symmetry forbids the line. Brackets give the direction of the field that is absorbed. Only the main shares of the kinetic energy are given.", "The values leave out spin–orbit coupling.", "The remaining notes are on the crystal's structure and ground state.", "Pr is calculated as trivalent, with its 4f electrons held in the core, so their moment and levels are left out. Its PAW file is pslibrary's, regenerated with an added f projector that was set by agreement with VASP.", "Pr's filled 4f level can really lie above the anions' bands, and narrow the gap greatly.", "With spin–orbit coupling a gap in r²SCAN is usually too narrow, so it needn't be nearer the real one than the gap without.", "The ground state's values with spin–orbit coupling are our DFT code's without it, plus the changes that VASP finds in r²SCAN, since our DFT code can't add it with our PAW files that hold 4f electrons in the core.", "The magnetic orders were compared without spin–orbit coupling, which is strong on Os, and can change which is lowest.", "r²SCAN can choose the wrong magnetic order, or give one to a crystal that really has none."], "caution": "Some of these results are doubtful; see the notes after them.", "values": {"infrared_active_lines": 29, "strongest_line_cm-1": null, "as_calculated_for_the_unstable_structure": {"strongest_line_cm-1": 266, "its_intensity_km_per_mol": 1823, "total_intensity_km_per_mol": 12752, "highest_polar_longitudinal_frequency_cm-1": 673, "lines": [{"frequency_cm-1": -34, "symmetry": "B1u (∥ c)", "relative_intensity": 0, "raman_active": false, "kinetic_energy": "Pr 95%"}, {"frequency_cm-1": -23, "symmetry": "B2u (∥ b)", "relative_intensity": 18, "raman_active": false, "kinetic_energy": "Pr 81%"}, {"frequency_cm-1": 80, "symmetry": "Au", "relative_intensity": null, "raman_active": false, "kinetic_energy": "Pr 84%"}, {"frequency_cm-1": 88, "symmetry": "B3u (∥ a)", "relative_intensity": 0, "raman_active": false, "kinetic_energy": "Pr 68%, Os 23%"}, {"frequency_cm-1": 91, "symmetry": "Ag", "relative_intensity": null, "raman_active": true, "kinetic_energy": "Pr 96%"}, {"frequency_cm-1": 103, "symmetry": "B1u (∥ c)", "relative_intensity": 0, "raman_active": false, "kinetic_energy": "Pr 65%, Os 22%"}, {"frequency_cm-1": 107, "symmetry": "Au", "relative_intensity": null, "raman_active": false, "kinetic_energy": "Pr 85%"}, {"frequency_cm-1": 111, "symmetry": "B2g", "relative_intensity": null, "raman_active": true, "kinetic_energy": "O 64%, Pr 36%"}, {"frequency_cm-1": 116, "symmetry": "B1g", "relative_intensity": null, "raman_active": true, "kinetic_energy": "Pr 68%, O 32%"}, {"frequency_cm-1": 118, "symmetry": "B2u (∥ b)", "relative_intensity": 27, "raman_active": false, "kinetic_energy": "Pr 76%, O 18%"}, {"frequency_cm-1": 120, "symmetry": "B1u (∥ c)", "relative_intensity": 0, "raman_active": false, "kinetic_energy": "Os 61%, O 26%"}, {"frequency_cm-1": 129, "symmetry": "B2u (∥ b)", "relative_intensity": 0, "raman_active": false, "kinetic_energy": "Pr 64%, Os 31%"}, {"frequency_cm-1": 132, "symmetry": "B1u (∥ c)", "relative_intensity": 4, "raman_active": false, "kinetic_energy": "Pr 51%, Os 46%"}, {"frequency_cm-1": 137, "symmetry": "Ag", "relative_intensity": null, "raman_active": true, "kinetic_energy": "Pr 96%"}, {"frequency_cm-1": 146, "symmetry": "B1g", "relative_intensity": null, "raman_active": true, "kinetic_energy": "O 54%, Pr 46%"}, {"frequency_cm-1": 155, "symmetry": "Au", "relative_intensity": null, "raman_active": false, "kinetic_energy": "Os 58%, O 24%, Pr 18%"}, {"frequency_cm-1": 163, "symmetry": "B3u (∥ a)", "relative_intensity": 28, "raman_active": false, "kinetic_energy": "Pr 59%, O 25%, Os 15%"}, {"frequency_cm-1": 170, "symmetry": "B2g", "relative_intensity": null, "raman_active": true, "kinetic_energy": "Pr 61%, O 39%"}, {"frequency_cm-1": 173, "symmetry": "B3g", "relative_intensity": null, "raman_active": true, "kinetic_energy": "Pr 93%"}, {"frequency_cm-1": 195, "symmetry": "B1g", "relative_intensity": null, "raman_active": true, "kinetic_energy": "Pr 75%, O 25%"}, {"frequency_cm-1": 200, "symmetry": "B2u (∥ b)", "relative_intensity": 0, "raman_active": false, "kinetic_energy": "Pr 80%"}, {"frequency_cm-1": 208, "symmetry": "B3u (∥ a)", "relative_intensity": 1, "raman_active": false, "kinetic_energy": "Pr 70%, O 20%"}, {"frequency_cm-1": 217, "symmetry": "B2u (∥ b)", "relative_intensity": 2, "raman_active": false, "kinetic_energy": "Os 77%, Pr 18%"}, {"frequency_cm-1": 238, "symmetry": "Au", "relative_intensity": null, "raman_active": false, "kinetic_energy": "O 79%"}, {"frequency_cm-1": 239, "symmetry": "Ag", "relative_intensity": null, "raman_active": true, "kinetic_energy": "O 98%"}, {"frequency_cm-1": 266, "symmetry": "B1u (∥ c)", "relative_intensity": 100, "raman_active": false, "kinetic_energy": "O 76%"}, {"frequency_cm-1": 266, "symmetry": "B1g", "relative_intensity": null, "raman_active": true, "kinetic_energy": "O 100%"}, {"frequency_cm-1": 288, "symmetry": "B2u (∥ b)", "relative_intensity": 11, "raman_active": false, "kinetic_energy": "O 85%"}, {"frequency_cm-1": 301, "symmetry": "B3u (∥ a)", "relative_intensity": 35, "raman_active": false, "kinetic_energy": "O 63%, Pr 35%"}, {"frequency_cm-1": 303, "symmetry": "B3g", "relative_intensity": null, "raman_active": true, "kinetic_energy": "O 96%"}, {"frequency_cm-1": 309, "symmetry": "B1u (∥ c)", "relative_intensity": 3, "raman_active": false, "kinetic_energy": "O 83%"}, {"frequency_cm-1": 320, "symmetry": "B3u (∥ a)", "relative_intensity": 27, "raman_active": false, "kinetic_energy": "O 94%"}, {"frequency_cm-1": 329, "symmetry": "B2g", "relative_intensity": null, "raman_active": true, "kinetic_energy": "O 98%"}, {"frequency_cm-1": 338, "symmetry": "Au", "relative_intensity": null, "raman_active": false, "kinetic_energy": "O 91%"}, {"frequency_cm-1": 349, "symmetry": "Ag", "relative_intensity": null, "raman_active": true, "kinetic_energy": "O 99%"}, {"frequency_cm-1": 349, "symmetry": "B2u (∥ b)", "relative_intensity": 69, "raman_active": false, "kinetic_energy": "O 72%, Os 20%"}, {"frequency_cm-1": 352, "symmetry": "Au", "relative_intensity": null, "raman_active": false, "kinetic_energy": "O 96%"}, {"frequency_cm-1": 364, "symmetry": "B1g", "relative_intensity": null, "raman_active": true, "kinetic_energy": "O 90%"}, {"frequency_cm-1": 365, "symmetry": "B3u (∥ a)", "relative_intensity": 75, "raman_active": false, "kinetic_energy": "O 92%"}, {"frequency_cm-1": 373, "symmetry": "B1u (∥ c)", "relative_intensity": 52, "raman_active": false, "kinetic_energy": "O 91%"}, {"frequency_cm-1": 373, "symmetry": "B3g", "relative_intensity": null, "raman_active": true, "kinetic_energy": "O 98%"}, {"frequency_cm-1": 383, "symmetry": "B3u (∥ a)", "relative_intensity": 1, "raman_active": false, "kinetic_energy": "O 92%"}, {"frequency_cm-1": 384, "symmetry": "B2g", "relative_intensity": null, "raman_active": true, "kinetic_energy": "O 100%"}, {"frequency_cm-1": 388, "symmetry": "Ag", "relative_intensity": null, "raman_active": true, "kinetic_energy": "O 96%"}, {"frequency_cm-1": 409, "symmetry": "B1g", "relative_intensity": null, "raman_active": true, "kinetic_energy": "O 100%"}, {"frequency_cm-1": 425, "symmetry": "B2u (∥ b)", "relative_intensity": 46, "raman_active": false, "kinetic_energy": "O 98%"}, {"frequency_cm-1": 432, "symmetry": "B2u (∥ b)", "relative_intensity": 12, "raman_active": false, "kinetic_energy": "O 95%"}, {"frequency_cm-1": 451, "symmetry": "Ag", "relative_intensity": null, "raman_active": true, "kinetic_energy": "O 98%"}, {"frequency_cm-1": 460, "symmetry": "B3g", "relative_intensity": null, "raman_active": true, "kinetic_energy": "O 99%"}, {"frequency_cm-1": 473, "symmetry": "B2u (∥ b)", "relative_intensity": 3, "raman_active": false, "kinetic_energy": "O 96%"}, {"frequency_cm-1": 487, "symmetry": "B3u (∥ a)", "relative_intensity": 36, "raman_active": false, "kinetic_energy": "O 92%", "motion": "stretches Os–O"}, {"frequency_cm-1": 488, "symmetry": "B1u (∥ c)", "relative_intensity": 22, "raman_active": false, "kinetic_energy": "O 90%", "motion": "stretches Os–O"}, {"frequency_cm-1": 493, "symmetry": "Au", "relative_intensity": null, "raman_active": false, "kinetic_energy": "O 91%", "motion": "stretches Os–O"}, {"frequency_cm-1": 497, "symmetry": "B1g", "relative_intensity": null, "raman_active": true, "kinetic_energy": "O 99%"}, {"frequency_cm-1": 539, "symmetry": "Ag", "relative_intensity": null, "raman_active": true, "kinetic_energy": "O 100%"}, {"frequency_cm-1": 547, "symmetry": "B2u (∥ b)", "relative_intensity": 36, "raman_active": false, "kinetic_energy": "O 93%", "motion": "stretches Os–O"}, {"frequency_cm-1": 552, "symmetry": "B3u (∥ a)", "relative_intensity": 31, "raman_active": false, "kinetic_energy": "O 98%"}, {"frequency_cm-1": 575, "symmetry": "B2g", "relative_intensity": null, "raman_active": true, "kinetic_energy": "O 100%", "motion": "stretches Os–O"}, {"frequency_cm-1": 587, "symmetry": "B1u (∥ c)", "relative_intensity": 60, "raman_active": false, "kinetic_energy": "O 98%", "motion": "stretches Os–O"}, {"frequency_cm-1": 623, "symmetry": "B3g", "relative_intensity": null, "raman_active": true, "kinetic_energy": "O 100%", "motion": "stretches Os–O"}, {"frequency_cm-1": 631, "symmetry": "B1g", "relative_intensity": null, "raman_active": true, "kinetic_energy": "O 100%", "motion": "stretches Os–O"}, {"frequency_cm-1": 687, "symmetry": "Ag", "relative_intensity": null, "raman_active": true, "kinetic_energy": "O 100%", "motion": "stretches Os–O"}, {"frequency_cm-1": 772, "symmetry": "B3g", "relative_intensity": null, "raman_active": true, "kinetic_energy": "O 100%", "motion": "stretches Os–O"}]}}, "structure": {"cell": {"a": 11.078, "b": 7.501, "c": 7.592}, "sites": [["Pr", "4a", 0, 0, 0], ["Pr", "8g", 0.2229, 0.3078, 0.25], ["Os", "4b", 0, 0.5, 0], ["O", "4c", 0, 0.4271, 0.25], ["O", "8g", 0.1313, 0.0282, 0.25], ["O", "16h", 0.124, 0.3157, 0.5381]], "relaxed_in": "r²SCAN", "starting_structure": "a calculated one from the Materials Project"}, "ground_state": {"method": "r²SCAN", "program": "our DFT code", "energy_above_hull_meV_per_atom": 0, "magnetic_order_without_4f_moments": "antiferromagnetic"}, "notes_on_the_results": {"notes": ["HSE06 gave no electronic permittivity. One of its runs stopped before its end. So PBEsol stood in for HSE06, with a U of 2.5 eV on Os. In our tests PBEsol+U's value was 8 to 34% above HSE06's in seven magnets, and 81% in one with a narrow gap, so it doesn't compare well with another crystal's in HSE06.", "No line or strength counts as a value, since the structure is unstable.", "The Born charges, as means over directions and each element's atoms, are 4.27 for Pr, 6.16 for Os and −2.71 for O. A line's dipole needn't follow from the mean Born charges, since their principal values run from −5.58 to −1.35 for O.", "An imaginary frequency means that in r²SCAN the crystal would distort along that vibration. Moving the atoms along the vibration at 34i cm⁻¹ would lower the space group to Cmc2_1.", "The remaining notes are on the crystal's structure and ground state.", "The ground state's band edges weren't searched for again with spin–orbit coupling, so its gap with that may be too wide.", "Without a U, the gap in r²SCAN of a compound with moments on an open d shell can be several times too narrow."]}, "run_times": {"this_property": ["Our DFT code, r²SCAN finite-difference Γ-point phonons with their ground state, 2 runs (44 atoms, spin-polarised): 85 min (36 k-points) and 7.7 h (144 k-points) on 16 vCPUs (Intel Xeon).", "Our DFT code, r²SCAN single point with Berry-phase polarisation, 39 runs (44 atoms, 90 k-points, spin-polarised): 89 s to 4.6 min each on 16 vCPUs, summing to 1.9 h.", "Our DFT code, HSE06 single point (44 atoms, 18 k-points, spin-polarised): 23 min on 16 vCPUs (Intel Xeon).", "Our DFT code, HSE06 DFPT permittivity and Born charges with their ground state, unfinished (44 atoms, 18 k-points, spin-polarised): 15 h on 32 vCPUs (Intel Xeon).", "Our DFT code, PBEsol+U single point, 2 runs (44 atoms, spin-polarised): 17 s (18 k-points) and 46 s (75 k-points) on 16 vCPUs.", "Our DFT code, PBEsol+U single point with band energies, 3 runs (44 atoms, 75 k-points, spin-polarised): from 54 s (bands at 10 k-points) to 3.5 min (bands at 67 k-points) on 16 vCPUs (Intel Xeon), summing to 5.9 min.", "Our DFT code, PBEsol+U DFPT permittivity and Born charges with their ground state (44 atoms, 36 k-points, 240-point k-mesh for the field's response in a reduced basis, spin-polarised): 31 min on 32 vCPUs (Intel Xeon).", "Together these used 681 vCPU-hours."]}}